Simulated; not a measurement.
{"formula": "ThZr2F12", "space_group": "C2/m", "property": "Seebeck coefficient against doping and temperature", "of": {"carriers": "holes"}, "method": {"name": "Boltzmann equation at a constant relaxation time, on r²SCAN's bands with spin–orbit coupling", "program": "The DFT code and BoltzTraP2 26.3.1", "known_error": "In our only tests with gaps over 1 eV in r²SCAN, on three oxides and TiCoSb, whose gaps reach 2.2 eV, it fell short of all 14 measured coefficients, typically by a third."}, "notes": ["BoltzTraP2 interpolated the bands from 64 k-points that symmetry leaves distinct, and misses further points near the edges by about 2 meV.", "Each mass is that of one parabolic band with as many holes and the same conductivity or Seebeck coefficient.", "The values without an axis are for grains of all orientations side by side. In so low a symmetry the axes are the conductivity's principal ones, which are found anew at each doping and temperature.", "While one sign of carrier conducts, the coefficient depends on how the relaxation time changes with energy, and not on its length. The second set of values has scattering in proportion to the density of states, which in doped crystals missed measurements by more, nearly always falling short, and sometimes had the wrong sign.", "Doping only moves the Fermi level in the static crystal's bands, which is crude at 10²¹ per cm³. Phonon drag and polarons are left out, and whether the crystal can be so doped or so heated isn't calculated.", "The remaining notes are on the crystal's structure and ground state.", "The gap of a halide in r²SCAN is typically 25 to 35% too narrow, by our tests."], "caution": "Some of these results are doubtful; see the notes after them.", "values": {"net_doping_per_cm3": [1e+18, 1e+19, 1e+20, 1e+21], "seebeck_coefficient_microvolt_per_K": {"300 K": [829, 631, 432, 232], "600 K": [846, 647, 448, 246], "900 K": [860, 662, 463, 262]}, "seebeck_coefficient_with_scattering_by_density_of_states_microvolt_per_K": {"300 K": [849, 650, 453, 259], "600 K": [858, 659, 461, 258], "900 K": [861, 662, 464, 261]}, "seebeck_coefficient_by_axis_microvolt_per_K": {"best conducting": {"300 K": [841, 643, 444, 243], "600 K": [846, 647, 448, 245], "900 K": [853, 655, 456, 254]}, "second": {"300 K": [786, 588, 389, 186], "600 K": [852, 654, 455, 259], "900 K": [899, 701, 503, 306]}, "third": {"300 K": [787, 588, 390, 189], "600 K": [835, 636, 438, 239], "900 K": [870, 672, 474, 276]}}, "conductivity_over_relaxation_time_1e18_per_ohm_m_s": {"300 K": [0.0015, 0.015, 0.15, 1.5], "600 K": [0.0012, 0.012, 0.12, 1.2], "900 K": [0.00096, 0.0096, 0.096, 0.92]}, "conductivity_over_relaxation_time_by_axis_1e18_per_ohm_m_s": {"best conducting": {"300 K": [0.0036, 0.036, 0.36, 3.5], "600 K": [0.003, 0.03, 0.3, 2.9], "900 K": [0.0023, 0.023, 0.23, 2.2]}, "second": {"300 K": [0.0006, 0.006, 0.059, 0.53], "600 K": [0.00039, 0.0039, 0.039, 0.37], "900 K": [0.00035, 0.0035, 0.035, 0.34]}, "third": {"300 K": [0.0004, 0.004, 0.04, 0.36], "600 K": [0.00025, 0.0025, 0.025, 0.24], "900 K": [0.0002, 0.002, 0.02, 0.19]}}, "fermi_level_below_the_valence_band_top_eV": {"300 K": [-0.2, -0.14, -0.08, -0.02], "600 K": [-0.43, -0.32, -0.2, -0.07], "900 K": [-0.68, -0.5, -0.32, -0.14]}, "conductivity_mass_in_electron_masses": {"300 K": [18, 18, 19, 19], "600 K": [23, 23, 23, 24], "900 K": [29, 29, 29, 30]}, "seebeck_mass_in_electron_masses": {"300 K": [13, 13, 13, 13], "600 K": [7.6, 7.6, 7.6, 7.1], "900 K": [5.7, 5.7, 5.7, 5.4]}, "highest_power_factor_over_relaxation_time_1e10_W_per_m_K2_s": {"300 K": 7.9, "600 K": 7.1, "900 K": 6.3}, "doping_at_that_power_factor_per_cm3": {"300 K": 1e+21, "600 K": 1e+21, "900 K": 1e+21}, "seebeck_coefficient_at_that_power_factor_microvolt_per_K": {"300 K": 232, "600 K": 246, "900 K": 262}, "gap_of_these_bands_eV": 6.47}, "structure": {"cell": {"a": 12.583, "b": 10.548, "c": 7.878, "beta": 127.99}, "sites": [["Th", "4g", 0, 0.2216, 0], ["Zr", "4i", 0.189, 0, 0.5706], ["Zr", "4i", 0.3514, 0, 0.2266], ["F", "2a", 0, 0, 0], ["F", "2c", 0, 0, 0.5], ["F", "4h", 0, 0.3882, 0.5], ["F", "4i", 0.2226, 0, 0.8606], ["F", "4i", 0.2881, 0, 0.4286], ["F", "8j", 0.0668, 0.3734, 0.8659], ["F", "8j", 0.08, 0.139, 0.3365], ["F", "8j", 0.1834, 0.3515, 0.2802], ["F", "8j", 0.212, 0.1441, 0.1123]], "relaxed_in": "r²SCAN", "starting_structure": "a measured one from the Crystallography Open Database"}, "ground_state": {"method": "r²SCAN", "program": "dft", "energy_above_hull_meV_per_atom": 1, "magnetic_order": "none"}, "notes_on_the_results": {"notes": ["The holes are so heavy that they may hop rather than move in bands, which the calculation assumes.", "The bands have a gap of 6.47 eV, against a gap of 6.46 eV without spin–orbit coupling. r²SCAN puts empty f bands too low and filled ones too high, so these results would be unreliable if the narrow f bands of Th lay near a band edge, which this calculation doesn't tell.", "Within 0.3 eV of their top, the valence bands have maxima at the zone-boundary point k = (0, 1, 0) (one valley), at a point near k = (0.63, 0, 0.25) (2 valleys, 0.01 eV lower), at the zone-boundary point k = (0, 1, 0) (one valley, 0.14 eV lower), at a point near k = (0.63, 0.2, −0.07) (2 valleys, 0.19 eV lower) and further off at other points. Here k is in the reciprocal axes of the conventional cell. Valleys with a barrier of under 15 meV between them count as one.", "The highest power factor is sought among the dopings of 10¹⁷ to 10²¹ per cm³ that give the coefficient the carriers' own sign, and leave the Fermi level within 0.5 eV of the gap. At 300, 600 and 900 K it is still rising at one of those limits."]}, "run_times": {"this_property": ["r²SCAN+SOC single point with band energies, 2 runs (30 atoms, 3×3×3 k-mesh): 36 s (bands at 33 k-points) and 97 s (bands at 71 k-points) on 16 vCPUs (Intel Xeon).", "BoltzTraP2, band interpolation and Boltzmann transport (30 atoms, 41 bands, 64 irreducible k-points): 7 s on 4 vCPUs (Intel Xeon).", "BoltzTraP2, band interpolation and search for valleys (30 atoms, 41 bands, 64 irreducible k-points): 2 s on 4 vCPUs (Intel Xeon).", "Together these used 36 vCPU-minutes."]}}